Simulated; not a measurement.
{"formula": "Pb2Cu(OH)4Cl2", "space_group": "P4mm", "property": "magnetic ground state among collinear orders", "method": {"name": "r²SCAN+U+rVV10 (U = 3 eV on Cu)", "program": "dft", "known_error": "It can choose the wrong order, or give one to a crystal that really has none, and on three antiferromagnets of divalent Cu in our tests, r²SCAN with a U made the strongest coupling 1.3 to 1.9 times the measured one. Its competing phases and elements may have used one too. Put on one zero, their energies agreed within 0.13 meV per atom in nine of ten, but about one magnetic run in fifty ended in another state."}, "notes": ["The moments are spins alone, and a site's is that within a sphere whose radius is about 0.4 of its atom's shortest bond.", "The values with spin–orbit coupling rest on a further run, with no atom moved and the spins started along c. All the others leave it out.", "In our tests on ten oxides and oxychlorides of divalent Cu, the gap in r²SCAN with a U missed measured ones by 0.4 eV on average, and was from 1.0 too narrow to 0.4 too wide.", "Where Cu is beyond divalent, the gap and the moments can be false: r²SCAN with a U gave both to LaCuO₃, whose films are paramagnetic metals (Wang et al., arXiv:2504.07369, 2025)."], "caution": "Some of these results are doubtful; see the notes after them.", "values": {"magnetic_order": "antiferromagnetic", "kind_of_order_is_decided_in_this_method": true, "net_moment_μB_per_formula_unit": 0.0, "site_moments_μB": {"Cu": [0.72, -0.72]}, "with_spin_orbit": {"sizes_of_spin_moments_μB": {"Cu": 0.72}}, "without_it_on_the_same_k_points": {"sizes_of_spin_moments_μB": {"Cu": 0.72}}, "list_of_orders": [{"order": "the ground state's order (spins opposed in all of the Cu–Cu pairs at 5.44 Å and all at 5.85 Å)", "energy_meV_per_magnetic_atom": -5.9}, {"order": "spins opposed in none of the Cu–Cu pairs at 5.44 Å and all at 5.85 Å", "energy_meV_per_magnetic_atom": -5.8}, {"order": "spins opposed in all of the Cu–Cu pairs at 5.44 Å and half at 5.85 Å", "energy_meV_per_magnetic_atom": -3.1}, {"order": "spins opposed in none of the Cu–Cu pairs at 5.44 Å and half at 5.85 Å", "energy_meV_per_magnetic_atom": -3.0}, {"order": "parallel spins", "energy_meV_per_magnetic_atom": 0}]}, "structure": {"cell": {"a": 5.846, "c": 5.44}, "sites": [["Pb", "2c", 0.5, 0, 0], ["Cu", "1a", 0, 0, 0.3027], ["O", "4d", 0.2352, 0.2352, 0.241], ["H", "4d", 0.3007, 0.3007, 0.3893], ["Cl", "1a", 0, 0, 0.7629], ["Cl", "1b", 0.5, 0.5, 0.6934]], "relaxed_in": "r²SCAN+U+rVV10 (U = 3 eV on Cu)", "starting_structure": "a measured one from the Crystallography Open Database"}, "ground_state": {"method": "r²SCAN+U+rVV10", "program": "dft", "energy_above_hull_meV_per_atom": 0}, "notes_on_the_results": {"notes": ["By their coarse meshes of k-points, the list's energies can be several meV off.", "Spins are opposed in all of the Cu–Cu pairs at 5.44 Å and in all at 5.85 Å. The spins form alternating (111) layers, 3.3 Å apart. The pairs that Cl bridges at over 140° are Cu–Cl–Cu at 5.44 Å (180°), all opposed.", "This is the lowest state found from seven collinear starts. The list's distances and energies, per Cu, are from rougher runs with fewer k-points, on the structure relaxed from parallel spins. With the full k-points, and relaxed only where that promised a gain, this state lies 5.9 meV per Cu below parallel spins. Relaxing this order promised next to no gain, so its structure is the one to which the parallel start relaxed. The list leaves out further states, from −0.3 up.", "The electrons with a U may settle in several states, and this is the lowest that a search found in this cell."]}}